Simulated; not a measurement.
{"formula": "YAgF4", "space_group": "I4_1/amd", "property": "effective masses", "method": {"name": "r²SCAN without spin–orbit coupling or phonons, as the bare bands' conductivity masses, averaged over each edge's carriers at 300 K", "program": "The DFT code and BoltzTraP2 26.3.1", "known_error": "We have no test on bands as narrow as its holes', whose masses depend strongly on the functional, and whose real carriers often hop as small polarons, while in our tests the electrons' masses of 12 semiconductors were 8% off HSE06's."}, "notes": ["A carrier's mass is the harmonic mean over directions.", "The distance to the next band is the least at one k-point, among the states within 0.1 eV of the edge.", "The remaining notes are on the crystal's structure and ground state.", "r²SCAN puts Cu's and Ag's filled d levels too high, so such a compound's gap is typically 1 to 2 eV too narrow, and can close."], "caution": "The crystal's structure or ground state is in some doubt; see the notes after the results.", "values": {"electron_mass_mₑ": 0.57, "electron_masses_by_direction_mₑ": {"in the ab plane": 0.55, "along c": 0.64}, "electron_density_of_states_mass_mₑ": 0.57, "effective_density_of_conduction_states_at_300_K_per_cm3": 1.1e+19, "conduction_bottom_at": "Γ", "distance_to_the_next_conduction_band_eV": 2.14, "hole_mass_mₑ": 10, "hole_masses_by_direction_mₑ": {"in the ab plane": 8.2, "along c": 20}, "hole_density_of_states_mass_mₑ": 9.6, "effective_density_of_valence_states_at_300_K_per_cm3": 7.5e+20, "valence_top_at": "Γ", "distance_to_the_next_valence_band_eV": 0.0}, "structure": {"origin_choice": 2, "cell": {"a": 5.619, "c": 10.729}, "sites": [["Ag", "4a", 0, 0.75, 0.125], ["Y", "4b", 0, 0.25, 0.375], ["F", "16f", 0.2822, 0, 0]], "relaxed_in": "r²SCAN", "starting_structure": "a calculated one from the Open Quantum Materials Database"}, "ground_state": {"method": "r²SCAN", "program": "dft", "energy_above_hull_meV_per_atom": 50, "magnetic_order": "none"}, "notes_on_the_results": {"notes": ["The remaining notes are on the crystal's structure and ground state.", "The crystal lies 50 meV per atom above another structure of this formula, one built by analogy with a form of KGdF₄, in space group Pnma."]}, "run_times": {"this_property": ["r²SCAN single point with band energies, 3 runs (12 atoms, 75 k-points): from 6 s (bands at 44 k-points) to 12 s (bands at 95 k-points) on 4 vCPUs (AMD EPYC), summing to 25 s.", "r²SCAN single point with band energies, 2 runs (12 atoms, 75 k-points, bands at 320 k-points): 7 to 12 s each on 16 vCPUs (AMD EPYC).", "BoltzTraP2, band interpolation and Boltzmann transport (12 atoms, 7 bands, 165 irreducible k-points): 6 s on 4 vCPUs (AMD EPYC).", "Together these used 7.1 vCPU-minutes."]}}